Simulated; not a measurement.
{"formula": "Cr3AsN", "space_group": "I4/mcm", "property": "pair of antisites", "of": {"defect": "As and Cr on each other's sites", "charge": 0}, "method": {"name": "r²SCAN supercell, relaxed in a fixed cell", "program": "dft", "known_error": "It wasn't checked against measurement; in our tests larger cells changed it by up to 0.52 eV, and may change it by more where the two atoms aren't neighbours or leave their sites."}, "notes": ["Two nearby atoms of unlike elements, from among As and Cr, were exchanged in a ferrimagnetic supercell of 60 atoms that repeats every 9.4 Å, and all atoms were relaxed in the fixed cell.", "An element's sites are numbered in the order in which the structure lists them.", "The remaining notes are on the crystal's structure and ground state.", "A real form can lie above another if it is made at high pressure or temperature. DFT can also misrank two forms, as r²SCAN puts rutile above anatase, and hcp Co above bcc.", "r²SCAN can give a metal moments that are too large, or that the real one lacks, and can choose the wrong order.", "r²SCAN's large moments on Cr made several metals' volumes over 5% too large in our tests.", "r²SCAN puts the magnetic metals Cr, Fe and Co too low in energy beside many of their compounds, so this crystal's energy above the hull may be too high."], "caution": "The crystal's structure or ground state is in some doubt; see the notes after the results.", "values": {"energy_to_exchange_two_nearby_atoms_eV": 3.82}, "structure": {"cell": {"a": 5.357, "c": 8.293}, "sites": [["Cr", "4a", 0, 0, 0.25], ["Cr", "8h", 0.1737, 0.6737, 0], ["As", "4b", 0, 0.5, 0.25], ["N", "4c", 0, 0, 0]], "relaxed_in": "r²SCAN", "starting_structure": "a measured one from the Crystallography Open Database"}, "ground_state": {"method": "r²SCAN", "program": "dft", "energy_above_hull_meV_per_atom": 137, "magnetic_order": "ferrimagnetic", "kind_of_order_is_decided_in_this_method": false}, "notes_on_the_results": {"notes": ["The cheapest pair is As–Cr2 (2.46 Å), whose exchange takes 3.82 eV.", "The mean distance to the atoms that were nearest to each site goes from 2.57 to 2.59 Å with Cr on As's site (7 Cr and 1 As, which end at 2.32 to 2.80 Å) and from 1.98 to 2.32 Å with As on Cr2's site (2 N).", "The exchanged atoms' moments: Cr −2.6 μB, against +1.7 on its own site. Each is counted in a sphere whose size follows the atom's shortest bond, so part of a change can come from that. It changes the crystal's net moment by −3.97 μB.", "A learned potential (PET-OMat) gave DFT its first guesses, and found no other low minimum by pushing the atoms around this pair, leaving aside any in which it goes back. Also relaxed: As–Cr1 (2.68 Å), 0.44 eV higher. That comparison is only on the relaxation's coarser k-points.", "The remaining notes are on the crystal's structure and ground state.", "Another structure of this formula, one built by analogy in space group Cmcm, lies 26 meV per atom below the crystal.", "The magnetic order is undecided, since the lowest states are too close to rank with confidence."]}, "run_times": {"this_property": ["The learned potential PET-OMat, relaxations of a supercell with an antisite pair (60 atoms, 2 defect positions): 62 s on 16 vCPUs (AMD EPYC).", "r²SCAN relaxation in a fixed cell, 3 runs (60 atoms, 3×3×3 k-mesh, spin-polarised): from 2.8 min (5 steps) to 3.8 min (8 steps) on 16 vCPUs (AMD EPYC), summing to 10 min.", "r²SCAN single point, 4 runs (spin-polarised): from 76 s (10 atoms, 1,260 k-points) to 9.7 min (60 atoms, 210 k-points) on 16 vCPUs (AMD EPYC), summing to 17 min.", "r²SCAN single point (10 atoms, 162 k-points, spin-polarised): 22 s on 4 vCPUs (AMD EPYC).", "Together these used 7.4 vCPU-hours.", "Its runs, timed or not, include those on the perfect crystal."]}}